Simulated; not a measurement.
{"formula": "Sn2O(CN2)", "space_group": "Pccn", "property": "point defect", "of": {"defect": "N on O's site"}, "method": {"name": "r²SCAN supercell at one k-point, searched from several starting structures in PBEsol, corrected for its size, and set against HSE06's band edges", "program": "VASP 6.6.1, with our DFT code for the band edges and the permittivity, and pydefect 0.10.1 for the correction", "known_error": "This sort of defect wasn't checked systematically, but donors' levels deeper than 0.1 eV were 0.4 eV from measured ones on average, and anion vacancies' 0.6 eV, and localised holes were up to 0.8 eV too deep; formation energies were 0.5 eV off for Schottky and Frenkel pairs, nearly all in halides, and a like calculation of neutral oxygen vacancies was 0.8 eV off."}, "notes": ["Charges from +1 to −1 were calculated, in a supercell of 96 atoms whose images lie 11.1 Å apart. There, at one mean-value k-point, away from Γ, VASP relaxed ten defect structures with PBEsol, and then, with r²SCAN, the best at each charge that the defect held. A relaxation stops, often at its first step in the second functional, once it is predicted to gain under 4 meV more in the first or 8 meV in the second, and that gain is counted. One that runs out of steps may have up to 50 meV left. The size correction (after Kumagai and Oba) uses a static permittivity of 12 to 69 by axis.", "Only the nearest neighbours are listed, so longer bonds may be left out.", "The remaining notes are on the crystal's structure and ground state.", "The gap in r²SCAN is typically 20 to 30% too narrow, by our tests."], "caution": "Some of these results are doubtful; see the notes after them.", "values": {"host_band_gap_eV": 2.0, "stable_charges": [0, -1], "further_charges_may_be_stable": true, "transition_levels": [{"charges": "0/-1", "above_valence_band_eV": 0.14, "below_conduction_band_eV": 1.86}], "formation_energy_with_fermi_level_at_valence_band_top_eV": {"0": 1.32, "-1": 1.45}, "formation_energy_with_fermi_level_in_mid_gap_eV": 0.46, "growth_for_these_energies": {"chemical_potentials_from_elements_at_0_K_eV": {"N": 0.0, "O": -2.8}, "in_equilibrium_with": ["the phases into which the crystal would decompose, in its place", "elemental Sn", "solid SnO₂ from the Materials Project"]}, "unpaired_electrons": {"0": 1, "-1": 0}}, "structure": {"cell": {"a": 5.46, "b": 13.506, "c": 5.561}, "sites": [["Sn", "8e", 0.0476, 0.1505, 0.4651], ["C", "4a", 0, 0, 0], ["O", "4c", 0.25, 0.25, 0.2504], ["N", "8e", 0.1231, 0.0665, 0.0874]], "relaxed_in": "r²SCAN", "starting_structure": "a calculated one from the Materials Cloud three-dimensional crystals database, as copied in the data set Massive Atomic Diversity"}, "ground_state": {"method": "r²SCAN", "program": "our DFT code", "energy_above_hull_meV_per_atom": 78, "magnetic_order": "none"}, "notes_on_the_results": {"notes": ["Aligned by the mean electrostatic potential, HSE06's valence-band top lies 0.24 eV below r²SCAN's, and its conduction-band bottom 0.19 eV above r²SCAN's, whose gap is 1.56 eV with the supercell's settings. These values leave out spin–orbit coupling, which hardly changes the ground state's gap. Unless it is said below, a deep level stays put while those edges move, so its depth changes by that edge's shift.", "At the level (0/−1) the hole is localised on and around one Sn (one with 2 N and 1 O neighbours), though it is at the point of spreading. Its energy is taken from the orbital that it empties, in the distorted cell with that orbital filled, since r²SCAN would spread it out, and moves with the valence-band top from r²SCAN to HSE06. In our tests holes that spread this far over their neighbours came out 0.2 to 0.3 eV too deep in a cell of the usual size. So this acceptor may really be shallow. It isn't known whether the defect can turn positive, since no starting structure put a second hole into the first one's distortion.", "At a charge of −1, it has 4 Sn at 2.11 to 2.20 Å, where O had 4 Sn at 2.11 to 2.35 Å. At a charge of 0 the defect has the localised hole. 23% of its orbital is on one Sn, with 18% on one N and 7% on another Sn nearby. The first Sn's bond to O, of 2.16 Å, shortens by 0.08 Å, and its 2 bonds to N, of 2.20 to 2.26 Å, shorten by between 0.02 and 0.08 Å. The Sn moves 0.20 Å relative to those neighbours.", "By these energies the crystal can't form from N₂ and O₂ at 1000 K and 1 bar (−1.03 eV for N and −1.10 eV for O), so, of the growths that its competing phases allow, the one that needs the least of those gases is taken, whether or not it is the best. These energies put the crystal 73 meV per atom above its competing phases of other formulas, so it is taken as level with them, which narrows the chemical potentials' range or fixes them.", "These further numbers aren't settled. The distortion that traps the hole costs 0.62 eV, so that its light would peak at 1.24 eV.", "With the Fermi level at the valence-band top, the formation energy is 3.13 eV at a charge of +1. By these runs that charge is never stable, and in a larger cell the defect may not keep it.", "With the Fermi level less than 0.54 eV below the conduction-band bottom its energy is below zero, so it would form until it had pushed the Fermi level back. No growth is in equilibrium with so unstable a crystal. Its own atoms' chemical potentials are on average 0.07 eV higher than those that are used, and one element's may be many times that, which would shift the formation energies, but not the levels."]}, "run_times": {"this_property": ["Our DFT code, r²SCAN single point (24 atoms, 24 k-points): 17 s on 4 vCPUs (AMD EPYC).", "Our DFT code, HSE06 single point with band energies (24 atoms, 24 k-points, bands at 3 k-points): 3.6 min on 16 vCPUs (AMD EPYC).", "Our DFT code, r²SCAN single point with band energies (24 atoms, 64 k-points, bands at 4 k-points): 27 s on 4 vCPUs (AMD EPYC).", "Our DFT code, r²SCAN DFPT Γ-point phonons, permittivity and Born charges with their ground state (24 atoms, 40 k-points, further k-points of its own for the field's response): 1.8 min on 16 vCPUs (AMD EPYC).", "Our DFT code, r²SCAN DFPT Γ-point phonons with their ground state (24 atoms, 168 k-points): 3.5 min on 16 vCPUs (AMD EPYC).", "pydefect, finite-size charge corrections, 13 runs: 2 to 3 s each on 4 vCPUs, summing to 31 s.", "Its runs, timed or not, include those on the perfect crystal, and any on an element, but not those behind its hull of competing phases."]}}